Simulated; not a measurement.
{"formula": "TlSbS2", "space_group": "P-1", "property": "the gap and the moments in a hybrid functional", "method": {"name": "a hybrid functional, starting from the crystal as relaxed in r²SCAN+rVV10", "program": "dft", "settings": {"hybrid": "r2SCANh"}, "run_in": "r²SCANh", "as_run": ["The DFT code calculated the crystal as relaxed in r²SCAN+rVV10, with no atom moved, in r²SCANh, which has 10% exact exchange at every range, with the rest of exchange and correlation from r²SCAN."], "in_general": "Bands and any moments are made self-consistent in the hybrid from the ground state's magnetic order, with atoms held and without spin–orbit coupling. The less a crystal screens, the more exact exchange it needs. In our tests against 125 nonmagnetic solids' measured gaps, HSE06 was mostly nearer where PBE0 gave under 5 eV, which averaged 0.5 too wide. PBE0 was nearer above. Beyond 6.5 eV both fell short. The DFT code gives the levels and the moments, and our own scripts find the band edges among them.", "caveats": ["Spin–orbit coupling, which is left out, may narrow this gap. In our tests on 202 insulators with thallium, pooled over methods from PBE and r²SCAN to hybrids and G₀W₀, it took 0.15 eV off the gap in the median, and up to 1.0."]}, "notes": ["The DFT code calculated the crystal as relaxed in r²SCAN+rVV10, with no atom moved, in r²SCANh, which has 10% exact exchange at every range, with the rest of exchange and correlation from r²SCAN."], "values": {"band_gap_by_r²SCANh_in_eV": 1.98}, "structure": {"cell": {"a": 6.148, "b": 6.319, "c": 11.78, "alpha": 101.37, "beta": 97.6, "gamma": 104.03}, "sites": [["Tl", "2i", 0.0606, 0.3087, 0.1613], ["Tl", "2i", 0.3987, 0.7169, 0.5841], ["Sb", "2i", 0.095, 0.2168, 0.6556], ["Sb", "2i", 0.468, 0.7854, 0.0939], ["S", "2i", 0.0877, 0.1824, 0.4058], ["S", "2i", 0.1271, 0.2134, 0.8803], ["S", "2i", 0.4863, 0.8125, 0.8613], ["S", "2i", 0.499, 0.7795, 0.3251]], "relaxed_in": "r²SCAN+rVV10", "starting_structure": "a measured one from the Crystallography Open Database"}, "notes_on_the_results": {"notes": ["Band gap (r²SCANh): 1.98 eV, indirect, from a point near k = (−0.43, 0.15, 0.15) to a point near k = (−0.46, 0.06, 0.21). At their nearest, the two edges' k-points lie 0.10 Å⁻¹ apart. The least direct gap is 2.00 eV, at a point near k = (−0.44, 0.13, 0.18). Spin–orbit coupling, which is left out, may narrow this gap. In our tests on 202 insulators with thallium, pooled over methods from PBE and r²SCAN to hybrids and G₀W₀, it took 0.15 eV off the gap in the median, and up to 1.0. r²SCAN+rVV10's own gap is 1.50 eV, and its least direct gap is 1.52 eV. Here k is in the reciprocal axes of the conventional cell."]}, "run_times": {"this_calculation": ["r²SCANh single point with band energies (16 atoms, 50 k-points, bands at 11 k-points): 54 s on 32 vCPUs (Intel Xeon)."]}}